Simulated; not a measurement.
{"formula": "CaMgGa2Al2", "space_group": "P-3m1", "property": "orbital make-up of the electronic states", "method": {"name": "r²SCAN, with Löwdin's projections of the states", "program": "our DFT code", "known_error": "In our tests on 61 crystals, our DFT code and VASP agreed within 0.05 eV on a centre and 1 point on a share nine times in ten, but another choice of orbitals often changes a share by 10 to 60% of itself, and typically moves a centre by 0.1 eV, or by 0.3 for an early metal's d and 0.7 for a metal's p."}, "notes": ["Our DFT code projects the states on free atoms' orbitals, made orthogonal by Löwdin's method, and our own script averages over energy, so counts and shares are approximate.", "A shell's centre is the mean energy of the middle 80% of its filled states, over all its element's atoms, and its marks are the means around their 10% and 90% points. Its count includes its share of the bonds, so a formally empty shell has one too.", "Energies are from the Fermi level, and states are counted down to −17 eV. A shell may have gaps between its marks, so its centre is a mean and needn't be a level. Weight in a distant band can pull a mark far out, and the centre too.", "Densities of states are of both spins, and are converged to about 5%, except beside narrow peaks and in dips. Those at the Fermi level are averaged over about 0.1 eV, so beside a steep edge they take in its tail.", "The rest of the states lies in shells that aren't named, such as most elements' outer s, or in no orbital, as between the atoms. Most metals' empty p shells aren't projected on, so their neighbours' counts and shares take in part of that weight.", "The empty d shell of Ca is projected on for the shares, and not for the counts.", "The d shell of Ca is wide enough to take in part of the neighbours' states, so its weight at the Fermi level can be too high."], "values": {"filled_shells": {"Ga 4s": {"electrons_per_atom": 1.2, "centre_eV": -6.52, "lower_mark_eV": -9.2, "upper_mark_eV": -2.0}, "Ga 4p": {"electrons_per_atom": 2.7, "centre_eV": -2.94, "lower_mark_eV": -6.5, "upper_mark_eV": -0.6}, "Al 3p": {"electrons_per_atom": 2.4, "centre_eV": -3.43, "lower_mark_eV": -7.9, "upper_mark_eV": -0.7}}, "states_at_the_fermi_level_per_eV_per_atom": 0.38, "mean_states_per_eV_per_atom_in_ranges_from_the_fermi_level": {"−1.5 to 0 eV": 0.39, "−0.3 to 0 eV": 0.4, "0 to 0.3 eV": 0.4, "0 to 1.5 eV": 0.34}, "shares_at_the_fermi_level_percent": {"Ga 4p": 36, "Al 3p": 22, "Ca 3d": 19, "Ga 4s": 5, "the rest": 18}, "states_at_the_fermi_level_per_eV_per_atom_of_its_element": {"Ca 3d": 0.43, "Ga 4s": 0.063, "Ga 4p": 0.41, "Al 3p": 0.26}}, "structure": {"cell": {"a": 4.498, "c": 6.837}, "sites": [["Ca", "1a", 0, 0, 0], ["Mg", "1b", 0, 0, 0.5], ["Ga", "2d", "1/3", "2/3", 0.2767], ["Al", "2d", "1/3", "2/3", 0.7034]], "relaxed_in": "r²SCAN", "starting_structure": "a calculated one from the Alexandria database"}, "ground_state": {"method": "r²SCAN", "program": "our DFT code", "energy_above_hull_meV_per_atom": 74, "magnetic_order": "none"}, "notes_on_the_results": {"notes": ["Within 1.5 eV of the Fermi level the density of states, per eV and atom and averaged over about 0.1 eV, is highest (0.53) at +1.40 eV. Within 1.5 eV of the Fermi level it is lowest (0.20) at +0.55 eV."]}, "run_times": {"this_property": ["Our DFT code, r²SCAN single point with density of states, 2 runs (6 atoms, 405 k-points, 2,890-point k-mesh for the density of states): 11 s each on 16 vCPUs (AMD EPYC).", "Of these, the runs added for the analysis of the shells (methods run: r²SCAN) used 2.9 vCPU-minutes.", "Of these, the runs added for the analysis of the Fermi level (methods run: r²SCAN) used 2.9 vCPU-minutes.", "A calculation may also rest on runs that weren't added for it."]}}